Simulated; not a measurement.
{"formula": "La2N2Se", "space_group": "C2/c", "property": "spin–orbit splittings at the band edges", "method": {"name": "r²SCAN with spin–orbit coupling", "program": "dft", "known_error": "In our tests on 11 semiconductors with no atom heavier than tellurium, r²SCAN's split-off energies were typically 5% under the measured ones (in Carrier and Wei, arXiv:cond-mat/0403409), while its gaps are usually too narrow, and its spin splittings have had only one test against measurement (Sakano et al., arXiv:1205.3005)."}, "notes": ["The bands, and so the gap, were made self-consistent with spin–orbit coupling, with no atom moved.", "The crystal has an inversion, which with time reversal keeps every level twofold, so no band's spins are split.", "Coordinates of k are in the reciprocal axes of the conventional cell."], "structure": {"cell": {"a": 14.236, "b": 4.257, "c": 6.76, "beta": 100.94}, "sites": [["La", "8f", 0.1474, 0.2162, 0.148], ["N", "8f", 0.2226, 0.3677, 0.5305], ["Se", "4e", 0, 0.7237, 0.25]], "relaxed_in": "r²SCAN", "starting_structure": "a calculated one from the Alexandria database"}, "values": {"r²SCAN_gap_without_the_coupling_eV": 0.86, "r²SCAN_gap_with_the_coupling_eV": 0.86, "valence_top_at": "near k = (0.99, 0.44, −0.01)", "conduction_bottom_at": "zone-boundary point k = (1, 0, 0)", "valence_spin_splitting_meV": 0, "valence_spin_splitting_coefficient_α_eV_Å": 0, "conduction_spin_splitting_meV": 0, "conduction_spin_splitting_coefficient_α_eV_Å": 0}, "ground_state": {"method": "r²SCAN", "program": "dft", "energy_above_hull_meV_per_atom": 0, "magnetic_order": "none"}, "notes_on_the_results": {"notes": ["Without the coupling, neither edge is a threefold level that lies clear of the other bands, so no split-off energy is given.", "The remaining notes are on the crystal's structure and ground state.", "At its size, the gap in r²SCAN is typically 20 to 40% too narrow, by our tests, and can be under half the real one."]}, "run_times": {"this_property": ["r²SCAN+SOC single point with band energies (10 atoms, 80 k-points, with a search for the band edges over many further k-points): 25 s on 16 vCPUs (AMD EPYC)."]}}